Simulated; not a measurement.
{"formula": "Zr6CoPt2", "space_group": "Amm2", "property": "orbital make-up of the electronic states", "method": {"name": "r²SCAN, with Löwdin's projections of the states", "program": "our DFT code", "known_error": "In our tests on 61 crystals, our DFT code and VASP agreed within 0.05 eV on a centre and 1 point on a share nine times in ten, but another choice of orbitals often changes a share by 10 to 60% of itself, and typically moves a centre by 0.1 eV, or by 0.3 for an early metal's d and 0.7 for a metal's p."}, "notes": ["Our DFT code projects the states on free atoms' orbitals, made orthogonal by Löwdin's method, and our own script averages over energy, so counts and shares are approximate.", "A shell's centre is the mean energy of the middle 80% of its filled states, over all its element's atoms, and its marks are the means around their 10% and 90% points. Its count includes its share of the bonds, so a formally empty shell has one too.", "Energies are from the Fermi level, and states are counted down to −12 eV, or −17 for Zr 4d. A shell may have gaps between its marks, so its centre is a mean and needn't be a level. Weight in a distant band can pull a mark far out, and the centre too.", "Densities of states are of both spins, and are converged to about 5%, except beside narrow peaks and in dips. Those at the Fermi level are averaged over about 0.1 eV, so beside a steep edge they take in its tail.", "The rest of the states lies in shells that aren't named, such as most elements' outer s, or in no orbital, as between the atoms. Most metals' empty p shells aren't projected on, so their neighbours' counts and shares take in part of that weight.", "These states are calculated without spin–orbit coupling, which would split Pt 5d.", "The remaining notes are on the crystal's structure and ground state.", "r²SCAN puts the magnetic metals Cr, Fe and Co too low in energy beside many of their compounds, so one that has been made can seem unstable, most of all where that element is among its competing phases."], "structure": {"cell": {"a": 3.436, "b": 13.721, "c": 7.512}, "sites": [["Zr", "2a", 0, 0, 0], ["Zr", "2b", 0.5, 0, 0.3531], ["Zr", "4d", 0, 0.194, 0.3505], ["Zr", "4e", 0.5, 0.1285, 0.6942], ["Co", "2a", 0, 0, 0.6231], ["Pt", "4e", 0.5, 0.1609, 0.0588]], "relaxed_in": "r²SCAN", "starting_structure": "a calculated one from the Alexandria database"}, "values": {"filled_shells": {"Zr 4d": {"electrons_per_atom": 3.1, "centre_eV": -1.96, "lower_mark_eV": -4.5, "upper_mark_eV": -0.3}, "Co 3d": {"electrons_per_atom": 7.9, "centre_eV": -2.35, "lower_mark_eV": -3.1, "upper_mark_eV": -1.2}, "Pt 5d": {"electrons_per_atom": 8.8, "centre_eV": -3.99, "lower_mark_eV": -4.7, "upper_mark_eV": -2.5}}, "states_at_the_fermi_level_per_eV_per_atom": 0.87, "mean_states_per_eV_per_atom_in_ranges_from_the_fermi_level": {"−1.5 to 0 eV": 0.89, "−0.3 to 0 eV": 0.93, "0 to 0.3 eV": 0.96, "0 to 1.5 eV": 1.04}, "shares_at_the_fermi_level_percent": {"Zr 4d": 72, "Co 3d": 6, "Pt 5d": 5, "the rest": 16}, "states_at_the_fermi_level_per_eV_per_atom_of_its_element": {"Zr 4d": 0.95, "Co 3d": 0.46, "Pt 5d": 0.21}}, "ground_state": {"method": "r²SCAN", "program": "our DFT code", "energy_above_hull_meV_per_atom": 65, "magnetic_order": "none"}, "notes_on_the_results": {"notes": ["Within 1.5 eV of the Fermi level the density of states, per eV and atom and averaged over about 0.1 eV, is highest (1.31) at +0.40 eV. Within 1.5 eV of the Fermi level it is lowest (0.56) at −1.20 eV."]}, "run_times": {"this_property": ["Our DFT code, r²SCAN single point with density of states (9 atoms, 360 k-points, 1,900-point k-mesh for the density of states): 52 s on 16 vCPUs (AMD EPYC)."]}}